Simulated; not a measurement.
{"formula": "LaPdIn2", "space_group": "Cmcm", "property": "optical response and colour of a metal", "method": {"name": "r²SCAN", "program": "dft", "known_error": "In our tests on 21 metals, its reflectance near 633 nm missed the measured one by 4 percentage points in the median, but by 19 to 28 in copper, TiN and AuAl₂, and in an earlier test by 38 in VN."}, "notes": ["The spectrum is that of independent particles, without local fields or spin–orbit coupling. The free electrons' damping isn't calculated, but taken as 0.1 eV. The transitions between bands are smeared by 0.1 eV, and their lifetimes, which would smooth peaks and dips, are left out.", "A reflectance is a flat surface's at normal incidence, and the colour is that of its mirror reflection in daylight. They and ε are means over polarisations. The film is free-standing and has that mean ε, and the sunlight is AM1.5G. The sphere is far smaller than the wavelength, and a value for a range is a mean over photon energy.", "r²SCAN misplaces the f levels of La, so the transitions from or to them are unreliable.", "The lowest plasmon is taken as the first energy at which ε₁ rises through zero with an ε₂ under 2, or under 5 if that zero is sharp. The strongest peak of energy loss can lie far higher. Over 8 eV ε₁ often grazes zero, so the plasmon can be many eV wide, and another zero could have counted. Its energy hasn't been tested against measurement."], "caution": "The crystal's structure or ground state is in some doubt; see the notes after the results.", "structure": {"cell": {"a": 4.669, "b": 10.879, "c": 7.518}, "sites": [["La", "4c", 0, 0.0753, 0.25], ["Pd", "4c", 0, 0.7934, 0.25], ["In", "8f", 0, 0.3596, 0.0515]], "relaxed_in": "r²SCAN", "starting_structure": "a measured one from the Crystallography Open Database"}, "values": {"unscreened_plasma_energy_of_free_electrons_eV": 3.28, "least_unscreened_plasma_energy_over_polarisations_eV": 3.12, "polarisation_of_plasmon_and_onset": "none, as they are those of the mean ε", "lowest_plasmon_eV": 12.06, "interband_onset_eV": null, "reflectance_percent": {"450 nm": 53, "550 nm": 56, "633 nm": 57, "650 nm": 56}, "permittivity_at_633_nm": {"ε1": -1.8, "ε2": 25}, "interband_ε2": {"0.5 eV": 48, "0.75 eV": 41, "1 eV": 27, "1.25 eV": 26, "1.5 eV": 26, "2 eV": 24, "3 eV": 11, "5 eV": 7.3}, "plasmonic_quality_−ε1/ε2_at_633_nm": 0.07, "colour_CIELAB": {"L*": 80, "a*": -1, "b*": 3, "C*": 3}, "sunlight_absorbed_by_an_opaque_piece_percent": 43, "daylight_through_a_10_nm_film_percent": 23, "width_of_hyperbolic_range_eV": 0.0, "absorption_of_a_small_sphere_in_water_um2_per_um3": {"400 to 700 nm": 17, "700 to 1350 nm": 5.3}, "mean_interband_ε2_from_800_to_2500_nm": 33}, "ground_state": {"method": "r²SCAN", "program": "dft", "energy_above_hull_meV_per_atom": 4, "magnetic_order": "none"}, "notes_on_the_results": {"notes": ["The free electrons' plasma energy is 3.28 eV (3.3 along a, 3.4 along b and 3.1 along c). The mean ε₁ first rises through zero at 0.99 eV, but with an ε₂ of 29 that is too damped to count as a plasmon. The lowest zero that is sharp, or has little loss, is the plasmon at 12.06 eV.", "The mean ε₂ of the transitions between bands is already over 1 at 0.3 eV, the lowest energy that is looked at, so no onset is given. A clear window, in which it stays under 1 just above the plasmon, is looked for only where the plasmon lies under 5 eV.", "At 633 nm, by axis, ε is 0.88 + 19i along a, −5.1 + 38i along b and −1.2 + 17i along c. Depending on the polarisation, it reflects 52% along a, 66% along b and 52% along c, a contrast of 13 points by the unrounded values.", "The absorption of a small sphere of it in water has no strong, clear peak between 0.5 and 5 eV, but rises to 71 μm² per μm³ by 5 eV. The sphere's plasmon needs ε₁ near −3.5 and a small ε₂.", "From 1.39 eV to 3.10 eV, ε₁ is negative for one polarisation and positive for another, and that is the widest of several such stretches. But to count as hyperbolic it has to be larger in size than ε₂ in both, and no such range is 0.05 eV wide. Within that stretch it comes nearest at 2.52 eV, where ε is −3.4 + 14i along a, −12 + 14i along b and 2.6 + 14i along c.", "The remaining notes are on the crystal's structure and ground state.", "Learned potentials relaxed some other structures of this formula and put them higher, and DFT didn't calculate them, so one may still be lower."]}, "run_times": {"this_property": ["r²SCAN single point with independent-particle optics (8 atoms, 288 k-points, 88 empty bands): 26 min on 4 vCPUs (AMD EPYC)."]}}